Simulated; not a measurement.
{"formula": "C16H14ClNO4", "space_group": "P-1", "property": "refractive index and optical absorption", "method": {"name": "r²SCAN+rVV10 by independent particles, moved to HSE06's gap, without excitons, local fields, phonons or spin–orbit coupling", "program": "dft", "known_error": "In our tests on three crystals of molecules or rare-gas atoms the refractive index was 6 to 9% too high, partly because their relaxed cells are denser than the measured ones."}, "notes": ["Local fields, which are strong in a molecule or a molecular ion, would lower the index most along its bonds, and can halve the birefringence, though they hardly changed a carbonate's.", "The onsets rest on HSE06's gap, which is too narrow in such crystals, and leave out excitons, which lower a real edge and so take back much of that error, or reverse it. In our two tests, that gap lay 0.3 and 0.4 eV above the measured edge of absorption.", "Coordinates of k are in the reciprocal axes of the conventional cell."], "caution": "The crystal's structure or ground state is in some doubt; see the notes after the results.", "values": {"refractive_index_at_long_wavelengths": 1.79, "electronic_permittivity": 3.2, "refractive_index_at_589_nm": 1.86, "refractive_index_at_589_nm_by_polarisation": {"at 45° from b": 1.6, "at 50° from b": 1.93, "at 41° from a": 2.03}, "birefringence_at_long_wavelengths": 0.345, "birefringence_at_589_nm": 0.434, "abbe_number": 11, "onset_of_direct_absorption_at_1_per_μm_eV": 2.9, "onset_above_band_gap_eV": 0.03, "onset_of_direct_absorption_at_10_per_μm_eV": 3.47, "direct_absorption_at_589_nm_per_μm": 0, "efficiency_of_an_ideal_solar_cell_0.5_μm_thick_by_direct_absorption_percent": 5.5}, "structure": {"cell": {"a": 8.024, "b": 8.091, "c": 12.251, "alpha": 98.21, "beta": 91.44, "gamma": 117.36}, "sites": [["C", "2i", 0.0105, 0.2006, 0.4684], ["C", "2i", 0.0168, 0.8802, 0.652], ["C", "2i", 0.0998, 0.6454, 0.3817], ["C", "2i", 0.1272, 0.7383, 0.4907], ["C", "2i", 0.163, 0.8428, 0.903], ["C", "2i", 0.1645, 0.9071, 0.7206], ["C", "2i", 0.214, 0.7476, 0.081], ["C", "2i", 0.2249, 0.9072, 0.0246], ["C", "2i", 0.2253, 0.5813, 0.3436], ["C", "2i", 0.2445, 0.1729, 0.8734], ["C", "2i", 0.2824, 0.7681, 0.5615], ["C", "2i", 0.3131, 0.8623, 0.678], ["C", "2i", 0.335, 0.2981, 0.79], ["C", "2i", 0.3792, 0.6116, 0.4141], ["C", "2i", 0.4085, 0.7056, 0.5224], ["C", "2i", 0.411, 0.5064, 0.8365], ["H", "2i", 0.021, 0.3791, 0.6725], ["H", "2i", 0.0696, 0.6342, 0.0747], ["H", "2i", 0.1363, 0.9659, 0.0604], ["H", "2i", 0.2004, 0.5068, 0.2591], ["H", "2i", 0.2338, 0.2552, 0.7169], ["H", "2i", 0.2659, 0.8025, 0.1684], ["H", "2i", 0.2997, 0.6857, 0.0442], ["H", "2i", 0.2981, 0.536, 0.8646], ["H", "2i", 0.3672, 0.0274, 0.0364], ["H", "2i", 0.4466, 0.2656, 0.7612], ["H", "2i", 0.4739, 0.5921, 0.773], ["H", "2i", 0.4775, 0.5619, 0.3854], ["H", "2i", 0.4711, 0.2686, 0.4229], ["H", "2i", 0.4812, 0.4478, 0.094], ["O", "2i", 0.0992, 0.6795, 0.8568], ["O", "2i", 0.1449, 0.2194, 0.5276], ["O", "2i", 0.2253, 0.2289, 0.9667], ["O", "2i", 0.4544, 0.9043, 0.739], ["N", "2i", 0.1861, 0.9784, 0.8354], ["Cl", "2i", 0.1547, 0.0686, 0.3]], "relaxed_in": "r²SCAN+rVV10", "starting_structure": "a measured one from the Crystallography Open Database"}, "ground_state": {"method": "r²SCAN+rVV10", "program": "dft", "energy_above_hull_meV_per_atom": 256, "magnetic_order": "none"}, "notes_on_the_results": {"notes": ["Every transition is moved up by 1.02 eV, which makes the least direct gap 2.88 eV, as in HSE06. That is also its band gap, to within 0.02 eV.", "The transition across r²SCAN+rVV10's least direct gap, at the zone-boundary point k = (0.5, 0, −0.5), is forbidden or nearly so: its Kane energy 2|p|²/m is under 0.01 eV. The first transition at that point whose mean Kane energy is 1 eV or more lies 1.27 eV higher.", "Some polarisation reaches 1 per μm at 2.88 eV, and at 3.28 eV all of them do, a spread of 0.39 eV. The first polarisation lies at 50° from c and the last at 43° from c, 82° apart.", "Up to 10 eV, the mean ε₂, smoothed by 0.1 eV, has 6 peaks, of which the lowest in energy and the most prominent are 1.6 at 3.6 eV, 2.0 at 4.2 eV, 3.5 at 6.1 eV and 1.7 at 7.6 eV.", "Sunlight (AM1.5G) offers 2.6 mA/cm² above the band gap of 2.87 eV, of which a film 500 nm thick on a mirror, with no reflection at its front, absorbs 2.3. With only the radiative loss of a perfect absorber with that gap, a film's efficiency would be 5.5%.", "The remaining notes are on the crystal's structure and ground state.", "In our tests on crystals of molecules, so narrow a gap in r²SCAN+rVV10 was typically 25 to 40% narrower than HSE06's, which may itself be too narrow."]}, "run_times": {"this_property": ["HSE06 single point with band energies (72 atoms, 18 k-points, bands at 6 k-points): 66 s on 32 vCPUs (Intel Xeon).", "r²SCAN+rVV10 single point with independent-particle optics (72 atoms, 32 k-points, 16-point k-mesh for the optics, 285 bands, k·p interpolation between the k-points): 53 s on 16 vCPUs (AMD EPYC).", "r²SCAN+rVV10 single point with independent-particle optics (72 atoms, 32 k-points, 1 k-point for the optics, 93 empty bands): 32 s on 16 vCPUs (AMD EPYC).", "Together these used 58 vCPU-minutes."]}}